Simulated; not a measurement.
{"formula": "CsCd(NO2)3", "space_group": "R3", "property": "spin–orbit splittings at the band edges", "method": {"name": "r²SCAN with spin–orbit coupling", "program": "dft", "known_error": "In our tests on 11 semiconductors with no atom heavier than tellurium, r²SCAN's split-off energies were typically 5% under the measured ones (in Carrier and Wei, arXiv:cond-mat/0403409), while its gaps are usually too narrow, and its spin splittings have had only one test against measurement (Sakano et al., arXiv:1205.3005)."}, "notes": ["The bands, and so the gap, were made self-consistent with spin–orbit coupling, with no atom moved.", "Coordinates of k are in the reciprocal axes of the conventional cell.", "The remaining notes are on the crystal's structure and ground state.", "The gap in r²SCAN is typically 20 to 30% too narrow, by our tests."], "caution": "The crystal's structure or ground state is in some doubt; see the notes after the results.", "structure": {"cell": {"a": 7.731, "c": 9.396}, "sites": [["Cs", "3a", 0, 0, 0], ["Cd", "3a", 0, 0, 0.4632], ["N", "9b", 0.1776, 0.3869, 0.3056], ["O", "9b", 0.0098, 0.2348, 0.2854], ["O", "9b", 0.1042, 0.7253, 0.4077]], "relaxed_in": "r²SCAN", "starting_structure": "a measured one from the Crystallography Open Database"}, "values": {"r²SCAN_gap_without_the_coupling_eV": 2.81, "r²SCAN_gap_with_the_coupling_eV": 2.8, "valence_top_at": "near k = (0.01, 0, 0.06)", "conduction_bottom_at": "near k = (0.83, −0.42, 0.25)", "valence_spin_splitting_meV": 4, "valence_spin_splitting_coefficient_α_eV_Å": 0.14, "conduction_spin_splitting_meV": 3}, "ground_state": {"method": "r²SCAN", "program": "dft", "energy_above_hull_meV_per_atom": 101, "magnetic_order": "none"}, "notes_on_the_results": {"notes": ["Without the coupling, neither edge is a threefold level that lies clear of the other bands, so no split-off energy is given.", "Spins at the valence edge: the band's two branches lie 4.5 meV apart. The edge lies 0.039 Å⁻¹ from Γ, where time reversal makes them meet, and 1.7 meV higher than the band there. Near Γ they part by 2αk, with a linear coefficient α of 0.14 eV Å along [0 0 1] and next to nothing across it. The spins keep mostly to one axis, along [0 0 1]. Their component along it makes up 100% of their squared length, with each direction of k weighted by its splitting squared. Rashba's pattern makes up 0% of the spins' squared length, with the same weights.", "Spins at the conduction edge: the band's two branches lie 3.2 meV apart. The edge is a valley away from the k-points at which time reversal makes them meet, so it has no linear coefficient.", "The remaining notes are on the crystal's structure and ground state.", "Learned potentials relaxed some other structures of this formula and put them higher, and DFT didn't calculate them, so one may still be lower."]}, "run_times": {"this_property": ["r²SCAN+SOC single point with band energies (11 atoms, 54 k-points, with a search for the band edges over many further k-points): 18 s on 16 vCPUs (AMD EPYC)."]}}